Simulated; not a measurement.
{"formula": "Y4NiTe2Se", "space_group": "P2/m", "property": "Bader charges", "method": {"name": "r²SCAN+rVV10, with Bader's analysis of the density", "program": "our DFT code", "known_error": "In our tests on over 100 crystals, our DFT code's and VASP's mean charges of an element differed by 0.01 e in the median, and by about 0.3 e at most, in perchlorates, where our DFT code's match a calculation with all the electrons."}, "notes": ["Sites are numbered by element in the order of the structure's list, and are given only where an element's atoms differ by 0.05 e or more.", "A Bader charge is not an oxidation state: in a salt it's usually smaller, and in an alloy it also counts how the atoms share the space.", "Our own script averages the atoms' charges, and gives any maximum of the density on a bond between two like atoms of a non-metal or metalloid to those atoms.", "Electrons between the atoms, as in an electride, count as an atom's unless the density has a maximum there.", "The values leave out spin–orbit coupling."], "structure": {"cell": {"a": 7.327, "b": 4.052, "c": 7.42, "beta": 108.48}, "sites": [["Y", "2m", 0.2477, 0, 0.7788], ["Y", "2n", 0.215, 0.5, 0.2047], ["Ni", "1a", 0, 0, 0], ["Te", "1f", 0, 0.5, 0.5], ["Te", "1g", 0.5, 0, 0.5], ["Se", "1e", 0.5, 0.5, 0]], "relaxed_in": "r²SCAN+rVV10", "starting_structure": "a calculated one from the Alexandria database"}, "values": {"mean_charges_e": {"Y": 1.65, "Ni": -2.21, "Te": -1.42, "Se": -1.56}, "charges_of_unlike_sites_e": {"Y1": 1.7, "Y2": 1.61, "Te1": -1.46, "Te2": -1.38}, "mean_basin_volumes_Å3": {"Y": 16.8, "Ni": 30.7, "Te": 39.8, "Se": 31.8}}, "ground_state": {"method": "r²SCAN+rVV10", "program": "our DFT code", "energy_above_hull_meV_per_atom": 47, "magnetic_order": "none"}, "run_times": {"this_property": ["Our DFT code, r²SCAN+rVV10 single point with Bader charges (8 atoms, 420 k-points): 18 s on 16 vCPUs (AMD EPYC)."]}}